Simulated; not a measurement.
{"material": "TaV₂ on CdS(000-1)", "family": "metallic compounds on III–V and II–VI semiconductors", "design": {"semiconductor": "CdS", "face": "(000-1)", "contact": "TaV2"}, "name": "TaV₂ on CdS(000-1)", "semiconductor": "CdS", "semiconductor_face": "(000-1)", "contact": "TaV2", "contact_structure": "relaxed from COD 1527465", "contact_space_group": "Fd-3m", "spin": "none, so any magnetic order is left out", "terminating_element": null, "segregated_element": null, "method": "Periodic cells of alternating semiconductor and contact, each with two interfaces and its own orientation of the contact, which takes the strain. The learned potential PET-MAD chose each cell's endings and arrangement. Our DFT code then relaxed all but the semiconductor's middle in r²SCAN (PAW, 480 eV). A barrier joins r²SCAN's Fermi level to the bulk's HSE06 band edges through the electrostatic potential in that middle, with spin–orbit coupling in the valence edge. It is the named face's, and the interface energy is the mean of that face's and the opposite one's. The interface energy is against the bulk semiconductor and the strained contact, whose strain energy is the learned potential's, at the chemical potentials given, which are in the middle of any range that is left free, and against the pure element for any added atoms. That with no reservoir has each cell at the potentials that favour it least, of those that the two crystals allow. A relaxation has settled once its forces are under 0.12 eV/Å and the next step promises under 0.03 eV, or once they are under 0.35 eV/Å and two steps have gained under 0.03 eV.", "check_against_measurements": {"summary": "This method failed its comparison with measurements on such contacts. Against 47 published barriers of cleanly laid contacts on III–V crystals, nearly all pure metals and two on an antimony-covered face, it was 0.30 eV off (root mean square), and 0.19 eV too low on average. The difference between two contacts on one crystal was 0.22 eV off, which is worse than the 0.17 eV of predicting none, though the difference between two semiconductors under one metal did beat that. These compounds, the ordered alloys and interface energies are unchecked. So these values are this method's, and aren't known to be a real contact's.", "properties": {}}, "notes": ["on this polar face the barrier is rough, as the potential's slope in the semiconductor's middle is followed in a straight line to the face", "every interface is clean and at 0 K; the search lets the outer 3 to 4 Å of each crystal mix, which for a reactive metal can take up most or all of the contact, as that may be only 11 Å thick", "the search is short and can miss the lowest arrangement, and the barriers have no image lowering or band bending", "the k-mesh is shifted to leave out the zone's centre, so states at a band's very edge aren't sampled; a negative barrier means that the Fermi level lies in the band, and its size is rough", "VASP supplied the band edges' small steps from the k-mesh to the true extrema, and the spin–orbit shift", "the search could add or remove outer atoms, so the element that meets the contact needn't be the one that usually ends this face", "the comparison with measurements above has no II–VI crystal; in a separate one, electron barriers on ZnS, ZnTe and CdTe were nearly 0.4 eV too low"], "caution": "Some of these results are doubtful; see the notes after them.", "electron_barrier_eV": 0.28, "hole_barrier_eV": 1.88, "hse06_band_gap_eV": 2.16, "interface_energy_J_per_m2": -0.35, "interface_energy_with_no_reservoir_J_per_m2": 0.34, "values_are": "means over the cells", "cells_without_a_result": 0, "barrier_standard_error_eV": 0.14, "barrier_standard_error_is": "from the 0.14 eV by which such a contact's cells usually scatter", "chemical_potentials_against_the_elements_eV": {"Cd": -0.81, "S": -0.81, "Ta": -0.18, "V": -0.09}, "cells": [{"contact_face": "(100)", "contact_strains_percent": [1.7, -2.1], "area_angstrom2": 75.3, "formula": "Cd34S42Ta24V48", "electron_barrier_eV": 0.28, "hole_barrier_eV": 1.88, "interface_energy_J_per_m2": -0.35, "rough_electron_barrier_at_the_opposite_face_eV": -0.16, "depth_of_the_deepest_atom_whose_bonding_differs_from_the_bulks_angstrom": 6.8, "k_mesh": [4, 4, 1], "largest_force_eV_per_angstrom": 0.117, "relaxation_settled": true, "thickest_mixed_layer_angstrom": 1.1, "contact_atoms": 72, "contact_atoms_over_3.6_angstrom_from_the_semiconductors": 45, "structure_from_the_learned_potential": {"lattice_angstrom": [[6.256, 3.612, 0.0], [-8.341, 7.223, 0.0], [-4.913, 1.88, 39.624]], "species": ["Ta", "Ta", "Ta", "V", "V", "V", "V", "V", "V", "Ta", "Ta", "Ta", "S", "S", "V", "V", "V", "V", "S", "S", "V", "S", "S", "S", "S", "Cd", "Cd", "Cd", "Cd", "Cd", "S", "S", "S", "S", "Cd", "Cd", "Cd", "Cd", "Cd", "S", "S", "S", "S", "S", "Cd", "Cd", "Cd", "Cd", "Cd", "S", "S", "S", "S", "S", "Cd", "Cd", "Cd", "Cd", "Cd", "S", "S", "S", "S", "S", "Cd", "Cd", "Cd", "Cd", "Cd", "S", "S", "S", "S", "S", "Cd", "Cd", "Cd", "Cd", "Cd", "S", "S", "S", "S", "S", "Cd", "Cd", "Cd", "S", "S", "S", "V", "Cd", "S", "S", "Ta", "Ta", "Ta", "V", "V", "V", "V", "V", "V", "Ta", "Ta", "Ta", "V", "V", "V", "V", "V", "V", "Ta", "Ta", "Ta", "V", "V", "V", "V", "V", "V", "Ta", "Ta", "Ta", "V", "V", "V", "V", "V", "V", "Ta", "Ta", "Ta", "V", "V", "V", "V", "V", "V", "Ta", "Ta", "Ta", "V", "V", "V", "V", "V", "V"], "cartesian_positions_angstrom": [[-1.686, 1.783, -15.393], [-0.391, 6.586, -15.355], [-5.206, 7.803, -15.22], [-3.167, 6.061, -14.478], [1.073, 2.333, -14.459], [-7.956, 7.202, -14.37], [-2.435, 8.399, -14.35], [-3.819, 3.581, -14.259], [1.71, 4.76, -14.239], [3.904, 2.963, -13.649], [-1.087, 4.16, -13.624], [-5.942, 5.409, -13.561], [3.637, 5.488, -13.078], [0.538, 6.468, -13.021], [-1.618, 6.917, -12.522], [-0.508, 1.309, -12.461], [-6.421, 8.229, -12.408], [-4.009, 7.44, -12.364], [-3.068, 5.056, -12.356], [0.813, 3.272, -12.293], [-2.081, 9.632, -11.912], [3.82, 2.27, -11.319], [-5.94, 6.254, -11.249], [2.333, 5.865, -10.366], [-2.067, 7.701, -10.328], [0.185, 0.809, -9.685], [0.272, 6.799, -9.272], [-4.335, 7.106, -9.089], [2.257, 3.812, -8.88], [-2.351, 3.356, -8.698], [2.214, 1.354, -8.114], [-0.237, 4.62, -8.042], [-4.416, 4.869, -7.99], [4.562, 4.535, -7.932], [-6.256, 8.427, -5.5], [-4.17, 4.816, -5.5], [-2.085, 8.427, -5.5], [4.17, 4.816, -5.5], [0.0, 4.816, -5.5], [-4.17, 7.223, -4.666], [-2.085, 3.612, -4.666], [0.0, 7.223, -4.666], [0.0, 0.0, -4.666], [2.085, 3.612, -4.666], [-4.17, 7.223, -2.112], [-2.085, 3.612, -2.112], [0.0, 7.223, -2.112], [0.0, 0.0, -2.112], [2.085, 3.612, -2.112], [-6.256, 8.427, -1.277], [-4.17, 4.816, -1.277], [-2.085, 8.427, -1.277], [4.17, 4.816, -1.277], [0.0, 4.816, -1.277], [-6.256, 8.427, 1.277], [-4.17, 4.816, 1.277], [-2.085, 8.427, 1.277], [4.17, 4.816, 1.277], [0.0, 4.816, 1.277], [-4.17, 7.223, 2.112], [-2.085, 3.612, 2.112], [0.0, 7.223, 2.112], [0.0, 0.0, 2.112], [2.085, 3.612, 2.112], [-4.17, 7.223, 4.666], [-2.085, 3.612, 4.666], [0.0, 7.223, 4.666], [0.0, 0.0, 4.666], [2.085, 3.612, 4.666], [-6.256, 8.427, 5.5], [-4.17, 4.816, 5.5], [-2.085, 8.427, 5.5], [4.17, 4.816, 5.5], [0.0, 4.816, 5.5], [-4.352, 4.644, 8.007], [-2.013, 8.238, 8.017], [-0.185, 4.859, 8.042], [4.181, 4.975, 8.04], [-6.164, 8.356, 8.057], [2.065, 3.644, 8.65], [-2.09, 10.795, 8.68], [-4.132, 7.094, 8.852], [-2.199, 3.7, 9.11], [-0.028, 7.133, 9.223], [-2.983, 5.756, 10.815], [1.975, 4.646, 10.871], [-2.03, 9.913, 10.964], [-5.558, 5.591, 12.456], [-0.543, 4.852, 12.521], [4.046, 3.661, 12.635], [0.823, 6.825, 12.62], [-2.452, 7.779, 12.688], [1.512, 1.62, 13.194], [-3.23, 2.937, 13.251], [1.607, 4.288, 13.731], [-3.478, 5.353, 13.816], [-2.095, 10.405, 13.871], [-5.515, 7.188, 14.375], [-1.31, 3.687, 14.431], [3.496, 2.323, 14.472], [-0.668, 6.122, 14.522], [-0.102, 8.408, 14.537], [4.195, 4.961, 14.574], [-2.827, 7.866, 15.502], [0.663, 1.89, 15.522], [2.025, 6.673, 15.551], [0.18, 4.56, 16.324], [-4.718, 5.757, 16.326], [-7.143, 6.363, 16.326], [5.008, 3.362, 16.336], [-2.252, 5.164, 16.341], [2.613, 3.946, 16.347], [-1.768, 2.469, 17.221], [-5.252, 8.464, 17.176], [-0.394, 7.272, 17.235], [-3.17, 6.669, 18.111], [1.696, 5.46, 18.129], [0.308, 0.651, 18.119], [-3.862, 4.267, 18.126], [1.008, 3.059, 18.12], [-2.481, 9.075, 18.111], [-1.082, 4.866, 18.996], [3.786, 3.656, 18.99], [-5.949, 6.072, 18.989], [0.828, 6.969, 19.894], [-0.564, 2.156, 19.894], [-4.04, 8.173, 19.892], [-1.613, 7.572, 19.899], [-2.988, 2.753, 19.895], [1.874, 1.55, 19.887], [1.355, 4.26, 20.782], [-2.131, 10.276, 20.784], [-3.512, 5.472, 20.784], [-0.042, 8.48, 21.655], [-1.436, 3.66, 21.67], [3.439, 2.454, 21.666], [-0.744, 6.064, 21.655], [4.135, 4.858, 21.677], [-5.606, 7.269, 21.659], [2.067, 6.665, 22.54], [0.638, 1.861, 22.544], [-2.827, 7.872, 22.6], [-2.305, 5.18, 23.433], [2.573, 3.97, 23.469], [-7.183, 6.358, 23.429], [-4.733, 5.772, 23.443], [0.144, 4.549, 23.442], [4.99, 3.334, 23.456]]}, "structure_relaxed_in_r2scan": {"lattice_angstrom": [[6.256, 3.612, 0.0], [-8.341, 7.223, 0.0], [-4.909, 1.889, 39.667]], "species": ["Ta", "Ta", "Ta", "V", "V", "V", "V", "V", "V", "Ta", "Ta", "Ta", "S", "S", "V", "V", "V", "V", "S", "S", "V", "S", "S", "S", "S", "Cd", "Cd", "Cd", "Cd", "Cd", "S", "S", "S", "S", "Cd", "Cd", "Cd", "Cd", "Cd", "S", "S", "S", "S", "S", "Cd", "Cd", "Cd", "Cd", "Cd", "S", "S", "S", "S", "S", "Cd", "Cd", "Cd", "Cd", "Cd", "S", "S", "S", "S", "S", "Cd", "Cd", "Cd", "Cd", "Cd", "S", "S", "S", "S", "S", "Cd", "Cd", "Cd", "Cd", "Cd", "S", "S", "S", "S", "S", "Cd", "Cd", "Cd", "S", "S", "S", "V", "Cd", "S", "S", "Ta", "Ta", "Ta", "V", "V", "V", "V", "V", "V", "Ta", "Ta", "Ta", "V", "V", "V", "V", "V", "V", "Ta", "Ta", "Ta", "V", "V", "V", "V", "V", "V", "Ta", "Ta", "Ta", "V", "V", "V", "V", "V", "V", "Ta", "Ta", "Ta", "V", "V", "V", "V", "V", "V", "Ta", "Ta", "Ta", "V", "V", "V", "V", "V", "V"], "cartesian_positions_angstrom": [[-1.665, 1.778, -15.391], [-0.376, 6.571, -15.374], [-5.193, 7.788, -15.227], [-3.142, 6.055, -14.46], [1.094, 2.318, -14.431], [-7.938, 7.192, -14.383], [-2.434, 8.387, -14.377], [-3.797, 3.6, -14.258], [1.752, 4.751, -14.257], [3.933, 2.951, -13.661], [-1.028, 4.177, -13.633], [-5.963, 5.406, -13.613], [3.656, 5.473, -13.075], [0.546, 6.476, -13.051], [-1.57, 6.994, -12.475], [-0.491, 1.316, -12.518], [-6.402, 8.206, -12.401], [-3.962, 7.432, -12.364], [-2.967, 5.072, -12.296], [0.827, 3.241, -12.213], [-2.039, 9.622, -11.932], [3.884, 2.261, -11.324], [-5.897, 6.202, -11.289], [2.29, 5.868, -10.33], [-2.045, 7.737, -10.262], [0.112, 0.746, -9.724], [0.24, 6.829, -9.263], [-4.35, 7.137, -9.11], [2.208, 3.79, -8.895], [-2.364, 3.348, -8.717], [2.149, 1.331, -8.114], [-0.268, 4.618, -8.025], [-4.41, 4.891, -7.977], [4.515, 4.5, -7.927], [-6.256, 8.427, -5.5], [-4.17, 4.816, -5.5], [-2.085, 8.427, -5.5], [4.17, 4.816, -5.5], [0.0, 4.816, -5.5], [-4.17, 7.223, -4.666], [-2.085, 3.612, -4.666], [0.0, 7.223, -4.666], [0.0, 0.0, -4.666], [2.085, 3.612, -4.666], [-4.17, 7.223, -2.112], [-2.085, 3.612, -2.112], [0.0, 7.223, -2.112], [0.0, 0.0, -2.112], [2.085, 3.612, -2.112], [-6.256, 8.427, -1.277], [-4.17, 4.816, -1.277], [-2.085, 8.427, -1.277], [4.17, 4.816, -1.277], [0.0, 4.816, -1.277], [-6.256, 8.427, 1.277], [-4.17, 4.816, 1.277], [-2.085, 8.427, 1.277], [4.17, 4.816, 1.277], [0.0, 4.816, 1.277], [-4.17, 7.223, 2.112], [-2.085, 3.612, 2.112], [0.0, 7.223, 2.112], [0.0, 0.0, 2.112], [2.085, 3.612, 2.112], [-4.17, 7.223, 4.666], [-2.085, 3.612, 4.666], [0.0, 7.223, 4.666], [0.0, 0.0, 4.666], [2.085, 3.612, 4.666], [-6.256, 8.427, 5.5], [-4.17, 4.816, 5.5], [-2.085, 8.427, 5.5], [4.17, 4.816, 5.5], [0.0, 4.816, 5.5], [-4.358, 4.675, 8.013], [-2.043, 8.249, 8.034], [-0.193, 4.85, 8.044], [4.153, 4.929, 8.046], [-6.162, 8.37, 8.074], [2.032, 3.644, 8.687], [-2.092, 10.799, 8.657], [-4.143, 7.102, 8.882], [-2.219, 3.672, 9.073], [-0.036, 7.131, 9.196], [-2.936, 5.667, 10.839], [1.923, 4.835, 10.854], [-1.996, 9.976, 10.977], [-5.624, 5.65, 12.501], [-0.544, 4.86, 12.548], [4.01, 3.695, 12.647], [0.849, 6.871, 12.644], [-2.554, 7.79, 12.639], [1.504, 1.649, 13.217], [-3.266, 2.941, 13.313], [1.588, 4.272, 13.755], [-3.543, 5.375, 13.851], [-2.133, 10.361, 13.893], [-5.56, 7.203, 14.437], [-1.343, 3.691, 14.493], [3.493, 2.332, 14.499], [-0.662, 6.12, 14.554], [-0.101, 8.382, 14.567], [4.208, 4.953, 14.597], [-2.811, 7.863, 15.509], [0.671, 1.872, 15.552], [2.024, 6.68, 15.597], [0.181, 4.573, 16.341], [-4.734, 5.765, 16.337], [-7.136, 6.366, 16.341], [4.995, 3.366, 16.345], [-2.258, 5.148, 16.338], [2.62, 3.941, 16.354], [-1.762, 2.471, 17.229], [-5.236, 8.463, 17.19], [-0.382, 7.268, 17.248], [-3.15, 6.671, 18.119], [1.711, 5.458, 18.154], [0.327, 0.643, 18.131], [-3.842, 4.275, 18.145], [1.033, 3.06, 18.134], [-2.457, 9.068, 18.12], [-1.067, 4.866, 19.027], [3.805, 3.654, 19.022], [-5.932, 6.063, 19.022], [0.842, 6.97, 19.92], [-0.547, 2.152, 19.91], [-4.018, 8.173, 19.912], [-1.595, 7.571, 19.922], [-2.96, 2.752, 19.914], [1.896, 1.544, 19.906], [1.372, 4.256, 20.808], [-2.112, 10.274, 20.814], [-3.493, 5.467, 20.816], [-0.016, 8.477, 21.705], [-1.415, 3.648, 21.716], [3.456, 2.446, 21.701], [-0.716, 6.071, 21.702], [4.159, 4.868, 21.717], [-5.587, 7.267, 21.702], [2.075, 6.675, 22.593], [0.666, 1.842, 22.592], [-2.805, 7.871, 22.645], [-2.279, 5.179, 23.49], [2.579, 3.962, 23.478], [-7.162, 6.356, 23.498], [-4.695, 5.778, 23.502], [0.172, 4.552, 23.469], [5.012, 3.336, 23.5]]}}], "notes_on_the_results": {"notes": ["in cell 1 the two interfaces together are rich in the semiconductor's anions, as the search could choose among a face's endings and add atoms; a real contact with fewer to draw on could have another barrier", "a negative interface energy may mean that the two crystals gain by reacting, or may come from where a free chemical potential was put in its range. The barrier is that of the arrangements found, and another search could give a different one", "the search could add or remove atoms at the chemical potentials given, as if from a reservoir, and the interface energy includes what that gained; had the two crystals been their only source, with pure elements left over, the same cells would give 0.34 J/m², or less if those elements reacted in turn", "the calculated gap is 0.2 to 0.4 eV narrower than the measured one"]}, "run_times": ["structure search with the learned potential PET-MAD, 2 runs (111 to 148 atoms): 645 to 1,019 s each on 16 vCPUs (AMD EPYC).", "r²SCAN relaxation in our DFT code (148 atoms): 329 s on 16 vCPUs (Intel Xeon).", "r²SCAN single point in our DFT code (148 atoms): 2,199 s on 16 vCPUs (AMD EPYC)."]}